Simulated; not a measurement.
{"formula": "AgMgAsO4", "space_group": "I-4", "property": "point defect", "of": {"defect": "Al on Mg's site"}, "method": {"name": "HSE06 supercell at one k-point, with the atoms held where r²SCAN left them after a search in PBEsol, and corrected for its size", "program": "VASP 6.6.1, with our DFT code for the band gap and the permittivities, and pydefect 0.10.1 for the correction"}, "notes": ["Charges from +1 to −1 were calculated, in a supercell of 56 atoms whose images lie 10.5 Å apart. There, at one mean-value k-point, away from Γ, VASP relaxed eight defect structures with PBEsol, and then, with r²SCAN, the best at each charge that the defect held. A relaxation stops, often at its first step in the second functional, once it is predicted to gain under 4 meV more in the first or 8 meV in the second, and that gain is counted. One that runs out of steps may have up to 50 meV left. The size correction (after Kumagai and Oba) uses a static permittivity of 5.5 to 7.8 by axis.", "Only the nearest neighbours are listed, so longer bonds may be left out.", "The remaining notes are on the crystal's structure and ground state.", "r²SCAN puts Cu's and Ag's filled d levels too high, so such a compound's gap is typically 0.8 to 1.5 eV too narrow, and can close."], "caution": "Some of these results are doubtful; see the notes after them.", "values": {"host_band_gap_eV": 3.52, "stable_charges": [1, 0], "further_charges_may_be_stable": true, "transition_levels": [{"charges": "+1/0", "above_valence_band_eV": null, "below_conduction_band_eV": null}]}, "structure": {"cell": {"a": 5.25, "c": 7.857}, "sites": [["Ag", "2a", 0, 0, 0], ["Mg", "2b", 0, 0, 0.5], ["As", "2c", 0, 0.5, 0.25], ["O", "8g", 0.1494, 0.2806, 0.3713]], "relaxed_in": "r²SCAN", "starting_structure": "a calculated one from the Alexandria database"}, "ground_state": {"method": "r²SCAN", "program": "our DFT code", "energy_above_hull_meV_per_atom": 55, "magnetic_order": "none"}, "notes_on_the_results": {"notes": ["VASP then ran HSE06 on three of the defect's structures and on the perfect cell, with the atoms held. Those are the states that were stable in r²SCAN or might become so, and the hybrid hasn't tested any other charge. The valence-band top is the perfect cell's highest level, moved by r²SCAN's step from its k-point to the true top, and the gap of 3.5 eV is HSE06's by our DFT code.", "As the Fermi level rises through the gap, the defect's charge goes from +1 to 0. (+1/0) isn't settled: at a charge of 0, the search for a trapped electron found only one that has at most a quarter of its orbital on any one atom, and whose depth this method can't give. Such a carrier can still be a small polaron that one atom shares with its neighbours. By r²SCAN or r²SCAN+rVV10, with the self-interaction taken out, most that we examined had over two thirds of their orbital on seven atoms. It isn't known whether the defect can turn negative.", "Counting from the valence-band top, the study from r²SCAN's energies, in the same gap, has (+1/0) not settled.", "At a charge of +1, it has 4 O at 1.77 Å, where Mg had 4 O at 1.95 Å.", "In HSE06 some of the charge is in a band at a charge of 0, so that state is left out.", "At a charge of −1 the extra electrons spread widely from each of the search's usual starting structures that settled in PBEsol, whose conduction band lies too low. So two distorted starting structures were relaxed again at a k-point where that band lies 0.73 eV higher. The lowest structure that kept those electrons localised was relaxed in r²SCAN at the usual k-point, and kept them there too.", "These further numbers aren't settled. A state at a charge of 0 isn't counted, since some of the charge is in a band. If it is counted, then by HSE06's own states, at +1, 0 and −1, (+1/0) lies 0.00 eV inside the conduction band. The energy of an electron in a wide orbital depends on the cell. At its one k-point, the perfect crystal's lowest empty level lies 0.55 eV above the conduction-band bottom, and the electron gains up to 0.15 eV by exchange with itself.", "HSE06 often makes so wide a gap too narrow, by a few tenths of an eV or, in the widest, by over 2 eV, so levels may lie further from one edge or both than is given, and one just inside the true gap may be missed."], "on_the_method": {"known_error": "Twenty donors' levels were 0.13 eV from measured ones on average, but the eight deeper than 0.1 eV were 0.3 off and the worst 1.2."}}, "run_times": {"this_property": ["Our DFT code, r²SCAN single point (7 atoms, 72 k-points): 6 s on 4 vCPUs (AMD EPYC).", "Our DFT code, HSE06 single point with band energies (7 atoms, 5×5×5 k-mesh, bands at 1 k-point): 24 s on 16 vCPUs (AMD EPYC).", "Our DFT code, r²SCAN single point with band energies (7 atoms, 6×6×6 k-mesh, bands at 4 k-points): 8 s on 4 vCPUs (AMD EPYC).", "Our DFT code, r²SCAN DFPT Γ-point phonons, permittivity and Born charges with their ground state (7 atoms, 5×5×5 k-mesh, further k-points of its own for the field's response): 15 s on 16 vCPUs (AMD EPYC).", "pydefect, finite-size charge corrections, 13 runs: 2 s each on 4 vCPUs, summing to 26 s.", "Its runs, timed or not, include those on the perfect crystal, and the semilocal search for the defect's structures."]}}